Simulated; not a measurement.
{"formula": "LiCuF4", "space_group": "P2_1/c", "property": "band gap", "method": {"name": "HSE06, without phonons or spin–orbit coupling, but for the values that name the coupling", "program": "dft", "known_error": "In our one test on a compound with trivalent Cu, Ag or Au, the mixed-valent AgO, HSE06's gap was a few tenths of an eV narrower than the measured one, though it often overstates other metals' gaps between d levels."}, "notes": ["If this gap lies between the filled and the empty d levels of Cu, HSE06 may overstate it, since in pyrite it sets such levels over 1 eV farther apart than GW does (Zhang and Jiang, 2021, Front. Chem. 9, 747972).", "HSE06's band edges were sought on its k-mesh, at points where the ground state's bands lie at or near their edges, and where its own levels pointed to a narrower gap. So a place that symmetry doesn't fix is usually taken from those bands, and is only rough.", "Coordinates of k are in the reciprocal axes of the conventional cell."], "structure": {"cell": {"a": 5.562, "b": 4.719, "c": 5.785, "beta": 119.79}, "sites": [["Li", "2a", 0, 0, 0], ["Cu", "2d", 0.5, 0, 0.5], ["F", "4e", 0.1835, 0.1906, 0.3619], ["F", "4e", 0.3458, 0.7085, 0.7063]], "relaxed_in": "r²SCAN", "starting_structure": "a calculated one from the Materials Project"}, "values": {"band_gap_eV": 3.28, "gap_type": "indirect", "valence_top_at": "Γ", "conduction_bottom_at": "near k = (0.14, 0, 0.41)", "least_direct_gap_eV": 3.46, "least_direct_gap_at": "near k = (0.19, 0, 0.29)", "band_gap_with_spin_orbit_eV": 3.28}, "ground_state": {"method": "r²SCAN", "program": "dft", "energy_above_hull_meV_per_atom": 56, "band_gap_eV": 1.07, "magnetic_order": "none"}, "notes_on_the_results": {"notes": ["Spin–orbit coupling doesn't change the gap in r²SCAN on this structure, and so is taken not to change HSE06's.", "In hindsight, the test on AgO probably shows no error of HSE06's.", "The remaining notes are on the crystal's structure and ground state.", "The crystal lies 56 meV per atom above another structure of this formula, one from the Materials Project in space group P2_1/c too but with its atoms arranged differently."]}, "run_times": {"this_property": ["HSE06 single point with band energies (12 atoms, 126 k-points, bands at 9 k-points): 15 s on 16 vCPUs (AMD EPYC).", "r²SCAN+SOC single point with band energies (12 atoms, 64 k-points, with a search for the band edges over many further k-points): 4 s on 16 vCPUs (AMD EPYC).", "Together these used 5.1 vCPU-minutes.", "Of these, the runs added for a study of the band edges with spin–orbit coupling (methods run: r²SCAN+SOC) used 64 vCPU-seconds.", "A calculation may also rest on runs that weren't added for it."]}}